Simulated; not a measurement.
{"formula": "TmNiC2", "space_group": "Amm2", "property": "electron–phonon coupling and superconductivity", "method": {"name": "An attempt at harmonic phonons and their coupling to the electrons by linear response in r²SCAN, without spin–orbit coupling, and then at the isotropic Eliashberg equations, with an assumed μ* of 0.13, the conventional value (arXiv:cond-mat/9604124), which we take at the phonons' root mean square energy", "program": "our DFT code", "known_error": "In our tests, several metals that have been made had an imaginary phonon in PBEsol, and of the 48 that didn't, three had one in r²SCAN."}, "notes": ["Our DFT code relaxed the crystal again in r²SCAN, where its volume is the same. Linear response gave its harmonic phonons and their coupling to the electrons, on a mesh that stands for a supercell 13 Å wide. The electrons' smearing of 0.4 eV, with which the phonons were calculated, can hide a weak charge-density wave. For the sums over the Fermi surface, the phonons and their coupling were interpolated onto a much denser mesh.", "The 4f moments of Tm, which would break the pairs and could remove any transition, are left out.", "In our test, V and two compounds of Ni got three to five times their measured transitions, and other crystals that are rich in V, Cr or Ni may too.", "The remaining notes are on the crystal's structure and ground state.", "Tm is calculated as trivalent, with its 4f electrons held in the core, so their moment and levels are left out. Its PAW file is pslibrary's, regenerated with an added f projector that was set by agreement with VASP."], "caution": "Some of these results are doubtful; see the notes after them.", "values": {"electron_phonon_coupling_lambda": null, "superconducting_temperature_without_4f_moments_K": null}, "structure": {"cell": {"a": 3.496, "b": 4.463, "c": 5.932}, "sites": [["Tm", "2a", 0, 0, 0], ["Ni", "2b", 0.5, 0, 0.3909], ["C", "4e", 0.5, 0.1535, 0.7005]], "relaxed_in": "r²SCAN", "starting_structure": "a calculated one from the Materials Project"}, "ground_state": {"method": "r²SCAN", "program": "our DFT code", "energy_above_hull_meV_per_atom": 0, "magnetic_order_without_4f_moments": "none"}, "notes_on_the_results": {"notes": ["No value is given. In r²SCAN it has an imaginary harmonic phonon, of 3.4i meV at q = (0.5, 0.5, 0) in the reciprocal axes of the cell that is given. The crystal may distort, or be held by its atoms' own motion, or the functional may be wrong. A mode this small can also come from too few k-points. In that phonon, Ni has 62% of the atoms' mean square displacement, C 19% and Tm 18%. That displacement is 82% along a and 14% along b. Of the mean square motion between Ni and its nearest neighbours (C), nearly all is across the bonds. There were 3 runs, in which the phonons' mesh, the k-points and the Fermi surface's mesh stood for supercells of the following widths. At 11, 33 and 89 Å, some phonons came out imaginary between the calculated wavevectors, and λ was 0.58. At 13, 39 and 105 Å, some phonons came out imaginary between the calculated wavevectors, and λ was 0.57. At 15, 30 and 104 Å, a calculated phonon was imaginary, at 3.4i meV. The last run that gave numbers is the one at 13, 39 and 105 Å.", "The run's numbers follow all the same. They may be far off.", "Coupling: λ = 0.57, with 0.23 states per eV per atom at r²SCAN's Fermi level. The phonons that couple have a logarithmic mean of 19.3 meV and a root mean square of 40.0 meV, so λ⟨ω²⟩ = 917 meV². That product goes inversely as the mass of the atoms that move, so it weighs light atoms most, and compares the strength of scattering only between crystals of like masses. The highest phonon is 168.9 meV.", "Phonons under 17.7 meV give half of λ. By wavevector, the 12% of the zone that couples most strongly gives half. The three lowest of the 12 branches give 50%. By the atoms that move, Tm gives 0.20, Ni gives 0.16 and C gives 0.21.", "Transition: the isotropic Eliashberg equations give 2.3 K with an assumed repulsion of μ* = 0.13 at the phonons' root mean square energy, 3.6 K with 0.10 and 1.4 K with 0.16. McMillan's formula gives 3.0 K, and Allen and Dynes's 3.1 K.", "The anisotropic equations, which let the gap vary over the Fermi surface as it can in a clean crystal, and follow the density of states away from the Fermi level, give 2.3 K. At a quarter of that temperature, the middle 90% of the states at the Fermi level have gaps of 0.27 to 0.41 meV, a spread of 39% of their mean.", "The coupling makes the electrons 1 + λ = 1.57 times as heavy, and with that their heat capacity over the temperature is γ = 3.43 mJ/(mol K²) per formula unit. The bands alone give a plasma energy of E = 3.3 eV and a Fermi speed of v = 0.46 × 10⁶ m/s, in the mean over directions. Without defects, the London penetration depth is then ħc√(1 + λ)/E = 74 nm. Mitrović's fit gives a superconducting gap of Δ = 0.357 meV for the isotropic transition, and so a coherence length of ħv/(πΔ(1 + λ)) = 172 nm.", "With an eighth of the points on the mesh for the Fermi surface, λ comes out 1% lower, and the transition within 0.1 K. The full mesh's density of states is within 3% of the converged one. These numbers are from the run at 13, 39 and 105 Å. At q = (0, 0, 1), q = (0, 0.5, 0.5), q = (0.5, 0, 1) and q = (0.5, 0.5, 0.5) in the reciprocal axes of the cell that is given, where a distortion would double the primitive cell, the phonons are merely interpolated, so an instability there could be missed. The usual correction of the interpolated phonons, from a finer mesh of k-points, couldn't be had, so they are interpolated plainly, which can put λ a fifth or more off."]}, "run_times": {"this_property": ["Our DFT code, r²SCAN single point (4 atoms, 180 k-points): 3 s on 4 vCPUs (AMD EPYC).", "Our DFT code, r²SCAN relaxation (4 atoms, 900 k-points, 3 steps): 21 s on 4 vCPUs (Intel Xeon).", "Our DFT code, r²SCAN relaxation (4 atoms, 4,500 k-points, 3 steps): 19 s on 16 vCPUs (Intel Xeon).", "Our DFT code, r²SCAN DFPT electron–phonon coupling with its ground state, Boltzmann resistivity and Eliashberg equations, 2 runs (4 atoms, 972 k-points, 36-point q-mesh, 18,432-point fine k- and q-mesh): 8.8 to 36 min each on 60 vCPUs (Intel Xeon).", "Our DFT code, r²SCAN DFPT electron–phonon coupling with its ground state, Boltzmann resistivity and Eliashberg equations, stopped early after an imaginary phonon (4 atoms, 512 k-points, 64-point q-mesh): 97 s on 60 vCPUs (AMD EPYC).", "Together these used 46 vCPU-hours."]}}